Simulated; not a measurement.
{"formula": "La21Cr8Sn7C12", "space_group": "R3m", "property": "electric field gradients and quadrupole couplings", "method": {"name": "r²SCAN", "program": "dft", "known_error": "In our tests on 74 crystals, none a known magnet or with a U, 83 quadrupole couplings lay typically 10% from the measured ones, but small ones can be far off, and in four salts with nearly degenerate d orbitals Fe's Mössbauer splittings were mostly 1.6 to 3 times too large."}, "notes": ["The gradients are for atoms at rest. Vzz is the tensor's principal value of largest size. A coupling is the size of eQVzz/h, for the isotope's tabulated quadrupole moment Q (Stone, IAEA, INDC(NDS)-0833, 2021). A site's number counts its element's sites in the structure's order.", "Spin–orbit coupling is left out, which can move the gradients at and beside Sn. In our tests it moved some heavy elements' by next to nothing, and Bi's in Bi₂Se₃ by over half.", "The gradients are those of the magnetic state, whose order, uneven filling of the orbitals or slight distortion can give a site a gradient or an asymmetry that the structure's symmetry forbids. Where it makes a site's atoms differ, the largest is given. An NQR line leaves out the hyperfine field of that order, which would split it.", "The remaining notes are on the crystal's structure and ground state.", "r²SCAN can give a metal moments that are too large, or that the real one lacks, and can choose the wrong order."], "values": {"sites": {"La1": {"Vzz_1e21_V_per_m2": -4.77, "asymmetry": 0.0, "Vzz_axis": "along c", "isotope": "139La", "quadrupole_coupling_size_MHz": 23.8, "highest_NQR_line_MHz": 5.09}, "La2": {"Vzz_1e21_V_per_m2": 0.26, "asymmetry": 0.0, "Vzz_axis": "along c (towards a neighbouring La)", "isotope": "139La", "quadrupole_coupling_size_MHz": 1.31, "highest_NQR_line_MHz": 0.28}, "La3": {"Vzz_1e21_V_per_m2": -4.47, "asymmetry": 0.0, "Vzz_axis": "along c", "isotope": "139La", "quadrupole_coupling_size_MHz": 22.3, "highest_NQR_line_MHz": 4.77}, "La4": {"Vzz_1e21_V_per_m2": -2.78, "asymmetry": 0.32, "Vzz_axis": "at 27° to its shortest bond (to C)", "isotope": "139La", "quadrupole_coupling_size_MHz": 13.8, "highest_NQR_line_MHz": 2.93}, "La5": {"Vzz_1e21_V_per_m2": -4.92, "asymmetry": 0.05, "Vzz_axis": "at 43° to its shortest bond (to C)", "isotope": "139La", "quadrupole_coupling_size_MHz": 24.5, "highest_NQR_line_MHz": 5.25}, "La6": {"Vzz_1e21_V_per_m2": -5.78, "asymmetry": 0.26, "Vzz_axis": "at 41° to its shortest bond (to C)", "isotope": "139La", "quadrupole_coupling_size_MHz": 28.8, "highest_NQR_line_MHz": 6.12}, "La7": {"Vzz_1e21_V_per_m2": -2.38, "asymmetry": 0.24, "Vzz_axis": "at 45° to its shortest bond (to C)", "isotope": "139La", "quadrupole_coupling_size_MHz": 11.8, "highest_NQR_line_MHz": 2.52}, "La8": {"Vzz_1e21_V_per_m2": -2.8, "asymmetry": 0.33, "Vzz_axis": "at 40° to its shortest bond (to C)", "isotope": "139La", "quadrupole_coupling_size_MHz": 14.0, "highest_NQR_line_MHz": 2.96}, "Cr1": {"Vzz_1e21_V_per_m2": 6.31, "asymmetry": 0.0, "isotope": "53Cr", "quadrupole_coupling_size_MHz": 22.9, "highest_NQR_line_MHz": 11.4}, "Cr2": {"Vzz_1e21_V_per_m2": 6.56, "asymmetry": 0.0, "isotope": "53Cr", "quadrupole_coupling_size_MHz": 23.8, "highest_NQR_line_MHz": 11.9}, "Cr3": {"Vzz_1e21_V_per_m2": 5.56, "asymmetry": 0.44, "isotope": "53Cr", "quadrupole_coupling_size_MHz": 20.2, "highest_NQR_line_MHz": 10.4}, "Cr4": {"Vzz_1e21_V_per_m2": 6.68, "asymmetry": 0.0, "isotope": "53Cr", "quadrupole_coupling_size_MHz": 24.2, "highest_NQR_line_MHz": 12.1}, "Sn1": {"Vzz_1e21_V_per_m2": 0.77, "asymmetry": 0.0}, "Sn2": {"Vzz_1e21_V_per_m2": 1.46, "asymmetry": 0.12}, "Sn3": {"Vzz_1e21_V_per_m2": 0.79, "asymmetry": 0.55}, "C1": {"Vzz_1e21_V_per_m2": 1.33, "asymmetry": 0.64}, "C2": {"Vzz_1e21_V_per_m2": 1.24, "asymmetry": 0.35}, "C3": {"Vzz_1e21_V_per_m2": 1.21, "asymmetry": 0.39}, "C4": {"Vzz_1e21_V_per_m2": 1.33, "asymmetry": 0.4}}}, "structure": {"cell": {"a": 11.781, "c": 28.923}, "sites": [["La", "3a", 0, 0, 0], ["La", "3a", 0, 0, 0.1331], ["La", "3a", 0, 0, 0.2669], ["La", "9b", 0.1115, 0.8885, 0.5206], ["La", "9b", 0.1553, 0.8447, 0.845], ["La", "9b", 0.1795, 0.8205, 0.0887], ["La", "9b", 0.2199, 0.7801, 0.4134], ["La", "18c", 0.0039, 0.3334, 0.9669], ["Cr", "3a", 0, 0, 0.4352], ["Cr", "3a", 0, 0, 0.8271], ["Cr", "9b", 0.0753, 0.9247, 0.3649], ["Cr", "9b", 0.2581, 0.7419, 0.5693], ["Sn", "3a", 0, 0, 0.6346], ["Sn", "9b", 0.1394, 0.8606, 0.2033], ["Sn", "9b", 0.194, 0.806, 0.7309], ["C", "9b", 0.0943, 0.9057, 0.4329], ["C", "9b", 0.0947, 0.9053, 0.9311], ["C", "9b", 0.2383, 0.7617, 0.5035], ["C", "9b", 0.2401, 0.7599, 0.001]], "relaxed_in": "r²SCAN", "starting_structure": "a guess, made by putting other elements into another crystal's structure, and relaxing or resizing it with learned potentials"}, "ground_state": {"method": "r²SCAN", "program": "dft", "energy_above_hull_meV_per_atom": 0, "magnetic_order": "ferrimagnetic"}, "notes_on_the_results": {"notes": ["At Cr1, Cr2, Cr3, Cr4, Sn1, Sn2, Sn3, C1, C2, C3 and C4, a coarser mesh of k-points may change the gradient by up to a quarter, or by 0.04 × 10²¹ V/m² where it is small.", "The remaining notes are on the crystal's structure and ground state.", "The crystal's relaxation began in space group Fm-3m with 48 atoms in the primitive cell, and didn't keep that symmetry."]}, "run_times": {"this_property": ["r²SCAN single point with electric field gradients, 2 runs (48 atoms, spin-polarised): 9.9 min (4×4×4 k-mesh) and 14 min (108 k-points) on 16 vCPUs (Intel Xeon)."]}}